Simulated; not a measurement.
{"material": "perovskite KNbO₃, as a (110) film at 0% biaxial strain", "wanted": "its permittivity, soft modes and gap, as a capacitor's dielectric", "series": ["perovskite KNbO₃, as a (hkl) film at 0% biaxial strain: the film's plane changes", "perovskite KMO₃, as a (110) film at 0% biaxial strain: M changes", "perovskite KNbO₃, as a (110) film under biaxial strain: the strain changes"], "method": "Plane-wave PAW DFT in VASP 6.6.1 (a patched build, r10), at 0 K and without spin, in a neutral periodic cell, K₄Nb₄O₁₂. It has a cutoff of 600 eV, mostly the GW potentials, a correction for Pulay stress, and 16 k-points, moved a quarter of a step off Γ. The learned potential PET-MAD searched for distortions from 34 shaken starts, in 2 orientations, and PBEsol relaxed its lowest 3 minima and went on from the lowest. Each functional relaxed the atoms and the lattice itself, and went on downhill wherever a vibration at Γ was unstable, alone or with a strain, whose stiffness was taken from the learned potential. So only distortions with this cell's period were tried. The film is a bulk cell with no surfaces, which can stretch and shear out of its plane. Its strain is counted from the stress-free cell's lattice in the same functional, made cubic at its own volume, and is positive in tension. Force constants are by central differences: along all 57 directions in PBEsol, and along the soft and polar ones (11 in r²SCAN+rVV10 and 11 in the LDA) in the others, with PBEsol's between the rest. Optical permittivities and Born charges are by perturbation theory, which VASP doesn't have for meta-GGAs. So each permittivity that is labelled r²SCAN+rVV10 has that functional's structure and forces, but PBEsol's optical part and Born charges on that structure. For fields of 1 MV/cm, the atoms are relaxed at fixed strain under the field's forces on their zero-field Born charges, with the symmetry that the field leaves. Gaps are on a finer mesh through Γ. A hybrid's is for the r²SCAN+rVV10 structure, as PBEsol's gap there plus the hybrid's change from it on a coarse mesh. The dielectric-dependent hybrid is PBE0 with its share of exact exchange set to 1 over PBEsol's mean optical permittivity there.", "definitions": "Permittivities are relative and at fixed strain, for one domain with classical ions at 0 K, and have no part from moving walls, hopping defects or carriers. a, b and c are the conventional axes of the ideal perovskite structure, as this cell deforms them. Where it shears them, values along a, b and c are along the three perpendicular directions that lie nearest to them. A mean is a third of the trace. A numerical range is for every force constant being 0.1 eV/Å² stiffer or softer, and a permittivity is given as over a value where a direction that carries a dipole is too flat to resolve. The permittivity between two fields is the change in electric displacement over the change in field, each applied to the relaxed cell. An axis's soft mode is the lowest transverse vibration that gives at least a tenth of the ions' permittivity along it, or else the one that gives most. Where several give about a tenth, a slight change in the forces can change which that is. Even with no strain, a film's plane can split equal vibrations, and so their share. Vibrations within 5 per cm of each other count as one. A negative frequency is an imaginary one. A polar distortion is one that allows a polarisation which the ions on their ideal sites wouldn't, and may be only a dopant's off-centring. Shifts are from the nearest ideal sites, less the anions' mean shift. Their polarisation has no part from the electrons, and includes that of the atoms that move around a dopant or vacancy, which isn't ferroelectricity. Space groups hold within 0.012 Å, and coordinations are Hoppe's effective ones. A cell's framework is the bonds of the cations on Nb's sites, up to 1.3 times each one's mean length. The cell counts as its phase while it keeps most of the ideal framework's bonds, gains few others, and keeps roughly its shape, so it may be tilted, distorted, or rebuilt around a dopant.", "known_errors": ["Against measurements, where the first method is judged by marks that were set beforehand. In these checks alone, a cell with any polar distortion counts as having a 1/ε of 0, since none of the measured crystals is ferroelectric.", "1/ε of titanates and KTaO₃ at room temperature, in r²SCAN+rVV10, PBEsol and the LDA: 5 values are off by a mean 46%, 61% and 32%, or with signs −43%, −61% and −12% (mark 20%). That misses. Scored again afterwards, with each polar cell's own permittivity: 5 values are off by a mean 36%, 42% and 32%, or with signs −33%, −41% and −12%.", "1/ε of rutile, titanates and BaZrO₃ under 50 K, in r²SCAN+rVV10, PBEsol and the LDA: 6 values are off by a mean 32%, 49% and 31%, or with signs −27%, −49% and −2.7% (mark 20%). That misses.", "1/ε between undoped oxides or their axes, in r²SCAN+rVV10, PBEsol and the LDA: 20 changes are off by 23%, 24% and 26% of their mean size (mark 50%); the sign is right in 20, 20 and 20 of 20 (mark 80%). That passes. Scored again afterwards, with each polar cell's own permittivity: 20 changes are off by 24%, 26% and 26% of their mean size; the sign is right in 20, 19 and 20 of 20.", "Whether a crystal, alloy or strained film is ferroelectric when cold, in r²SCAN+rVV10, PBEsol and the LDA: it's right in 17, 15 and 17 of 19 (mark 80%). That passes.", "Anatase's soft mode under strain, with no measurement on strained rutile, in r²SCAN+rVV10, PBEsol and the LDA: 3 changes are off by 113%, 121% and 62% of their mean size (mark 50%); the sign is right in 3, 3 and 3 of 3 (mark 100%). That misses.", "SrTiO₃'s permittivity between ±1 MV/cm at room temperature, from a fit that is probably extrapolated, and which of two directions in rutile a field lowers more, in r²SCAN+rVV10, PBEsol and the LDA: 1 value is off by 39%, 54% and 17%, or with signs 39%, 54% and 17% (mark 30%); the sign is right in 1, 1 and 1 of 1 (mark 100%). That misses.", "Undoped oxides' soft modes at room temperature, in r²SCAN+rVV10, PBEsol and the LDA: 11 values are off by a mean 17%, 27% and 15%, or with signs −14%, −27% and −9% (mark 15%). That misses.", "Lattice constants from rutile to RuO₂, IrO₂ and SnO₂, in r²SCAN+rVV10, PBEsol and the LDA: 6 changes are off by 10%, 17% and 16% of their mean size (mark 20%); the sign is right in 6, 6 and 6 of 6 (mark 100%). That passes.", "Undoped oxides' lattice constants at room temperature, in r²SCAN+rVV10, PBEsol and the LDA: 12 values are off by a mean 0.2%, 0.3% and 1.2%, or with signs −0.2%, −0.3% and −1.2% (mark 0.5%). That passes.", "Undoped oxides' optical permittivity, which for the first method is PBEsol's on its structure, in r²SCAN+rVV10, PBEsol and the LDA: 7 values are off by a mean 15%, 16% and 15%, or with signs 15%, 16% and 15% (mark 10%). That misses.", "Undoped oxides' gaps, mostly optical ones, in HSE06, the dielectric-dependent hybrid, r²SCAN+rVV10, PBEsol and the LDA: 18 values are off by a mean 8%, 6%, 29%, 42% and 40%, or with signs −2.6%, 3.0%, −29%, −42% and −40% (mark 10%); 11 changes are off by 38%, 20%, 38%, 48% and 43% of their mean size (mark 50%); the sign is right in 10, 11, 10, 9 and 10 of 11 (mark 80%). That passes.", "A ferroelectric cell's permittivity is that of one frozen domain. So a dopant or strain that makes it more polar can lower it here, and yet raise it at room temperature, by bringing the Curie point nearer. No such permittivity has a check against measurements.", "A finer k-mesh moved a soft mode's force constant by up to 0.1 eV/Å² in rutile, anatase and SrTiO₃, which is about 3% of a permittivity of 100, and 30% of one of 1,000. Equivalent axes can differ by as much. Four cases were repeated whole on finer meshes, which moved their gaps by under 1%.", "In the first 63 repeats in Quantum ESPRESSO, with other potentials, PBEsol's 1/ε differed by a median 3%. Soft crystals differed more: KTaO₃'s permittivity was about 330 here and 2,500 there, and BaO's 109 and 75.", "The learned potential slightly favours polar forms. Of the first 135 cells that were searched again from another seed, two ended lower, by 1 and 4 meV per formula unit. "], "doubts": ["Some of these results are doubtful; see the notes after them."], "static_permittivity_normal_to_the_film": {"r²SCAN+rVV10": 34.1, "PBEsol": 37.1, "LDA": 61.2}, "static_permittivity_along_a_b_c": {"r²SCAN+rVV10": [41.0, 41.0, 41.9], "PBEsol": [44.3, 44.3, 45.1], "LDA": [73.7, 73.7, 74.6]}, "mean_static_permittivity": {"r²SCAN+rVV10": 41.3, "PBEsol": 44.6, "LDA": 74.0}, "principal_static_permittivities": {"r²SCAN+rVV10": [27.4, 48.1, 48.5], "PBEsol": [30.2, 51.6, 51.9], "LDA": [48.9, 86.2, 86.8]}, "optical_permittivity_along_a_b_c": {"PBEsol on the r²SCAN+rVV10 structure": [5.46, 5.46, 5.47], "PBEsol": [5.51, 5.51, 5.52], "LDA": [5.78, 5.78, 5.78]}, "normal to the film": {"static_permittivity's_numerical_range": {"r²SCAN+rVV10": [33.6, 34.5], "PBEsol": [36.6, 37.6], "LDA": [59.8, 62.6]}, "permittivity_between_fields_of_±1_MV_per_cm": {"r²SCAN+rVV10": 34.4, "PBEsol": 37.4, "LDA": 70.9}, "polarisation_gained_in_each_field_uC_per_cm2": {"r²SCAN+rVV10": [2.72, 3.19], "PBEsol": [2.93, 3.51], "LDA": [4.53, 7.84]}, "energy_stored_in_each_field_J_per_cm3": {"r²SCAN+rVV10": [1.32, 1.64], "PBEsol": [1.42, 1.8], "LDA": [2.15, 4.54]}}, "soft_mode_along_a_b_c_per_cm": {"r²SCAN+rVV10": [212, 212, 212], "PBEsol": [205, 205, 204], "LDA": [160, 160, 159]}, "its_share_of_the_ions'_permittivity": {"r²SCAN+rVV10": [0.71, 0.71, 0.74], "PBEsol": [0.71, 0.71, 0.74], "LDA": [0.72, 0.72, 0.74]}, "the_cell's_lowest_and_highest_optical_vibration_per_cm": {"PBEsol": [110, 887]}, "gap_eV": {"r²SCAN+rVV10": 2.61, "PBEsol": 2.15, "LDA": 1.93, "HSE06": 3.57, "dielectric-dependent hybrid": 3.75}, "dielectric-dependent_hybrid's_share_of_exact_exchange": 0.183, "space_group": {"r²SCAN+rVV10": "R3m, with a polar distortion", "PBEsol": "R3m, with a polar distortion", "LDA": "R3m, with a polar distortion"}, "a_b_c_A": {"r²SCAN+rVV10": [4.008, 4.009, 4.007], "PBEsol": [4.005, 4.007, 4.005], "LDA": [3.965, 3.965, 3.964]}, "angles_deg": {"r²SCAN+rVV10": [90.1, 90.1, 90.0], "PBEsol": [90.1, 90.1, 90.0], "LDA": [90.0, 90.0, 90.0]}, "volume_per_formula_unit_A3": {"r²SCAN+rVV10": 64.38, "PBEsol": 64.26, "LDA": 62.31}, "mean_polar_shift_of_Nb_along_a_b_c_A": {"r²SCAN+rVV10": [0.106, 0.108, -0.106], "PBEsol": [0.103, 0.104, -0.102], "LDA": [0.08, 0.079, -0.079]}, "polarisation_of_the_ions'_shifts_by_formal_charges_uC_per_cm2": {"r²SCAN+rVV10": 25.5, "PBEsol": 24.9, "LDA": 19.8}, "mean_angle_at_the_anions_that_join_octahedra_deg": {"r²SCAN+rVV10": 171.6, "PBEsol": 171.8, "LDA": 173.4}, "as_a_film": {"normal_along_a_b_c": [0.71, 0.71, 0.0], "mean_stress_in_the_plane_GPa": {"r²SCAN+rVV10": 0.2, "PBEsol": 0.1, "LDA": 0.1}, "energy_over_the_stress-free_cell_meV_per_formula_unit": {"r²SCAN+rVV10": -0.4, "PBEsol": -0.6, "LDA": -0.8}}, "what_explains_them_in_r²SCAN+rVV10": {"by_element": {"K": {"mean_bond_A": 2.828, "shortest_bond_A": 2.754, "coordination": 11.8, "largest_shift_A": 0.1, "mean_PBEsol_born_charge_along_a_b_c_e": [1.16, 1.16, 1.16]}, "Nb": {"mean_bond_A": 1.969, "shortest_bond_A": 1.897, "coordination": 5.4, "largest_shift_A": 0.18, "mean_PBEsol_born_charge_along_a_b_c_e": [7.93, 7.93, 7.95]}, "O": {"largest_shift_A": 0.01, "mean_PBEsol_born_charge_along_a_b_c_e": [-3.03, -3.03, -3.04]}}, "framework's_bonds": {"ideal": 24, "lost": 0, "new": 0}, "valence_edge": {"over_the_mean_potential_at_the_oxygen_cores_eV": 122.28, "elements'_shares": {"O": 1.0}}, "conduction_edge": {"over_the_mean_potential_at_the_oxygen_cores_eV": 124.89, "elements'_shares": {"Nb": 0.83, "O": 0.15}}}, "changes": {"from": "perovskite KNbO₃, stress-free", "1000 over the mean static permittivity": {"r²SCAN+rVV10": 0.4, "PBEsol": 0.4, "LDA": 0.8, "methods_agree_on_the_sign": "too close to tell"}, "the gap, in eV": {"r²SCAN+rVV10": 0.0, "PBEsol": 0.0, "LDA": 0.01, "HSE06": 0.0, "dielectric-dependent hybrid": 0.02, "methods_agree_on_the_sign": "too close to tell"}}, "r²SCAN+rVV10_structure": {"cell_A": [[4.008, 0.002, -4.015], [4.008, 0.002, 3.999], [-0.001, -8.019, 0.017]], "fractional_positions": {"K": "0.0066 0.0000 0.4966; 0.0066 0.0000 0.9966; 0.5066 0.5000 0.4966; 0.5066 0.5000 0.9966", "Nb": "0.0181 0.5000 0.7408; 0.0181 0.5000 0.2408; 0.5181 0.0000 0.7408; 0.5181 0.0000 0.2408", "O": "0.9925 0.5000 0.5049; 0.9925 0.5000 0.0049; 0.2414 0.2509 0.7539; 0.4925 0.0000 0.5049; 0.2414 0.2509 0.2539; 0.4925 0.0000 0.0049; 0.2414 0.7491 0.7538; 0.2414 0.7491 0.2538; 0.7414 0.2491 0.7538; 0.7414 0.7509 0.7539; 0.7414 0.2491 0.2538; 0.7414 0.7509 0.2539"}}, "notes_on_the_results": {"doubts": ["In r²SCAN+rVV10, PBEsol and the LDA the cell is polar, so its permittivity may be a frozen ferroelectric's, and far from that at room temperature."]}, "run_times": ["a search with the learned potential PET-MAD, 2 runs (20 atoms): 91 to 110 s each on 16 vCPUs (AMD EPYC).", "PBEsol relaxation in VASP, 11 runs (20 atoms): 113 to 534 s each on 16 vCPUs (AMD EPYC, Intel Xeon).", "PBEsol forces on displaced atoms in VASP, 4 runs (20 atoms): 677 to 1,130 s each on 16 vCPUs (AMD EPYC).", "r²SCAN+rVV10 relaxation in VASP, 4 runs (20 atoms): 512 to 1,376 s each on 16 vCPUs (AMD EPYC, Intel Xeon).", "PBEsol permittivity and Born charges by perturbation theory in VASP, 4 runs (20 atoms): 588 to 769 s each on 16 vCPUs (AMD EPYC, Intel Xeon).", "r²SCAN+rVV10 forces on displaced atoms in VASP, 5 runs (20 atoms): 446 to 1,105 s each on 16 vCPUs (AMD EPYC, Intel Xeon).", "r²SCAN+rVV10 relaxation under constant forces in VASP, 4 runs (20 atoms): 735 to 1,046 s each on 16 vCPUs (AMD EPYC, Intel Xeon).", "PBEsol relaxation under constant forces in VASP, 4 runs (20 atoms): 131 to 232 s each on 16 vCPUs (AMD EPYC, Intel Xeon).", "LDA relaxation in VASP, 5 runs (20 atoms): 313 to 500 s each on 16 vCPUs (AMD EPYC, Intel Xeon).", "LDA forces on displaced atoms in VASP, 2 runs (20 atoms): 481 to 559 s each on 16 vCPUs (AMD EPYC).", "LDA permittivity and Born charges by perturbation theory in VASP, 2 runs (20 atoms): 540 to 719 s each on 16 vCPUs (AMD EPYC, Intel Xeon).", "LDA relaxation under constant forces in VASP, 4 runs (20 atoms): 206 to 483 s each on 16 vCPUs (AMD EPYC, Intel Xeon).", "r²SCAN+rVV10 levels on a fine mesh in VASP (20 atoms): 294 s on 16 vCPUs (Intel Xeon).", "PBEsol levels on a fine mesh in VASP, 3 runs (20 atoms): 172 to 246 s each on 16 vCPUs (AMD EPYC, Intel Xeon).", "LDA levels on a fine mesh in VASP (20 atoms): 104 s on 16 vCPUs (Intel Xeon).", "HSE06 single point in VASP, 2 runs (20 atoms): 338 to 602 s each on 32 vCPUs (AMD EPYC).", "dielectric-dependent hybrid single point in VASP (20 atoms): 571 s on 32 vCPUs (AMD EPYC)."]}